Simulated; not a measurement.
{"series": "Adatoms at a B step (with a triangular microfacet) of Hf(0001)", "what_changes": "the adatom", "about": "These values are gathered from the members' own records, and the series may have further members that aren't given here. A pair of members is compared in the methods that have both. The methods disagree on it if two put it in opposite orders, each by more than any stated margin, and it's otherwise too close to tell if one is within that margin. Signs are counted likewise. A percentage is null where the mean size is within the margin. Agreement between methods doesn't show that they're right.", "quantities": [{"quantity": "barrier for hopping along the step's foot, in eV", "methods_and_checks": ["Plane-wave PAW in the DFT code. Sites and paths were searched on a learned potential that was corrected to each member's first method, and were converged in every semilocal one, while any hybrid's values are single points. The steps lie only four to six rows apart, and wider terraces weren't tried. That, the slab's thinness and its k-mesh can each move a small value by a large part of itself. A barrier for hopping is the highest saddle on the lowest route that was found from the adatom's lowest site to a copy of it, less that site's energy. Against 5 measured barriers along steps, r²SCAN+rVV10's median error is 35% (0.27 eV), and against 10 measured Ehrlich–Schwoebel barriers it is 0.15 eV (120% of their mean size), with 0.68 eV the worst. PBEsol's are 39% and 136%, and RPBE's 30% and 98%. Always guessing the median measured value would err by 18% and 0.05 eV (44%), so both miss our marks. It was noticed afterwards that one measured descent probably counts from a trap at the step's brink. Counted so, r²SCAN+rVV10's median error falls to 0.10 eV (85%), which still misses. Real steps have kinks, at which descent can be easier."], "members": [{"member": "Mg", "note": "Its own record lists a doubt.", "PBEsol": 0.254, "r²SCAN+rVV10": 0.315, "RPBE": 0.284}, {"member": "Al", "note": "Its own record lists a doubt.", "PBEsol": 0.378, "r²SCAN+rVV10": 0.518, "RPBE": 0.418}, {"member": "Ti", "note": "Its own record lists a doubt.", "PBEsol": 0.023, "r²SCAN+rVV10": 0.089, "RPBE": 0.075}, {"member": "Cr", "note": "Its own record lists a doubt.", "PBEsol": 0.126, "r²SCAN+rVV10": 0.25, "RPBE": 0.206}, {"member": "Mn", "note": "Its own record lists a doubt.", "PBEsol": 0.047, "r²SCAN+rVV10": 0.263, "RPBE": 0.139}, {"member": "Fe", "note": "Its own record lists a doubt, and the adatom is only metastable on the surface.", "r²SCAN+rVV10": 0.22, "RPBE": 0.101}, {"member": "Ni", "note": "Its own record lists a doubt.", "PBEsol": 0.107, "r²SCAN+rVV10": 0.165, "RPBE": 0.127}, {"member": "Cu", "note": "Its own record lists a doubt.", "PBEsol": 0.262, "r²SCAN+rVV10": 0.376, "RPBE": 0.284}, {"member": "Zn", "note": "Its own record lists a doubt.", "PBEsol": 0.391, "r²SCAN+rVV10": 0.524, "RPBE": 0.406}, {"member": "Zr", "note": "Its own record lists a doubt.", "PBEsol": 0.133, "RPBE": 0.089}, {"member": "Ru", "note": "Its own record lists a doubt, and the adatom is only metastable on the surface.", "PBEsol": 0.073, "r²SCAN+rVV10": 0.153, "RPBE": 0.119}, {"member": "Rh", "note": "Its own record lists a doubt.", "r²SCAN+rVV10": 0.151, "RPBE": 0.115}, {"member": "Pd", "note": "Its own record lists a doubt.", "PBEsol": 0.121, "r²SCAN+rVV10": 0.159, "RPBE": 0.141}, {"member": "Ag", "note": "Its own record lists a doubt.", "PBEsol": 0.291, "r²SCAN+rVV10": 0.363, "RPBE": 0.315}, {"member": "In", "note": "Its own record lists a doubt.", "PBEsol": 0.291, "r²SCAN+rVV10": 0.4, "RPBE": 0.279}, {"member": "Sn", "note": "Its own record lists a doubt.", "PBEsol": 0.272, "r²SCAN+rVV10": 0.39, "RPBE": 0.262}, {"member": "Sb", "note": "Its own record lists a doubt.", "PBEsol": 0.401, "r²SCAN+rVV10": 0.515, "RPBE": 0.374}, {"member": "Hf", "note": "Its own record lists a doubt.", "PBEsol": 0.064, "r²SCAN+rVV10": 0.1, "RPBE": 0.047}, {"member": "Ta", "note": "Its own record lists a doubt, and the adatom is only metastable on the surface.", "PBEsol": 0.176, "r²SCAN+rVV10": 0.149, "RPBE": 0.133}, {"member": "W", "note": "Its own record lists a doubt, and the adatom is only metastable on the surface.", "PBEsol": 0.188, "RPBE": 0.141}, {"member": "Ir", "note": "Its own record lists a doubt, and the adatom is only metastable on the surface.", "PBEsol": 0.204, "r²SCAN+rVV10": 0.274, "RPBE": 0.227}, {"member": "Pt", "note": "Its own record lists a doubt.", "PBEsol": 0.193, "r²SCAN+rVV10": 0.267, "RPBE": 0.211}, {"member": "Au", "note": "Its own record lists a doubt.", "PBEsol": 0.303, "r²SCAN+rVV10": 0.399, "RPBE": 0.319}, {"member": "Bi", "note": "Its own record lists a doubt.", "PBEsol": 0.275, "r²SCAN+rVV10": 0.386, "RPBE": 0.25}]}, {"quantity": "Ehrlich–Schwoebel barrier, by a hop, in eV", "methods_and_checks": ["Plane-wave PAW in the DFT code. Sites and paths were searched on a learned potential that was corrected to each member's first method, and were converged in every semilocal one, while any hybrid's values are single points. The steps lie only four to six rows apart, and wider terraces weren't tried. That, the slab's thinness and its k-mesh can each move a small value by a large part of itself. An Ehrlich–Schwoebel barrier is the descent's saddle less that of the terrace's hop. Against 5 measured barriers along steps, r²SCAN+rVV10's median error is 35% (0.27 eV), and against 10 measured Ehrlich–Schwoebel barriers it is 0.15 eV (120% of their mean size), with 0.68 eV the worst. PBEsol's are 39% and 136%, and RPBE's 30% and 98%. Always guessing the median measured value would err by 18% and 0.05 eV (44%), so both miss our marks. It was noticed afterwards that one measured descent probably counts from a trap at the step's brink. Counted so, r²SCAN+rVV10's median error falls to 0.10 eV (85%), which still misses. Real steps have kinks, at which descent can be easier."], "members": [{"member": "Mg", "note": "Its own record lists a doubt.", "PBEsol": 0.667, "r²SCAN+rVV10": 0.689, "RPBE": 0.614}, {"member": "Al", "note": "Its own record lists a doubt.", "PBEsol": 0.796, "r²SCAN+rVV10": 0.767, "RPBE": 0.695}, {"member": "Cr", "note": "Its own record lists a doubt.", "PBEsol": 1.089, "r²SCAN+rVV10": 1.179, "RPBE": 0.977}, {"member": "Mn", "note": "Its own record lists a doubt.", "PBEsol": 0.991, "RPBE": 0.864}, {"member": "Fe", "note": "Its own record lists a doubt, and the adatom is only metastable on the surface.", "PBEsol": 1.042, "r²SCAN+rVV10": 1.092, "RPBE": 0.977}, {"member": "Ni", "note": "Its own record lists a doubt.", "PBEsol": 1.162, "r²SCAN+rVV10": 1.12, "RPBE": 1.014}, {"member": "Cu", "note": "Its own record lists a doubt.", "PBEsol": 0.743, "r²SCAN+rVV10": 0.739, "RPBE": 0.603}, {"member": "Zn", "note": "Its own record lists a doubt.", "PBEsol": 0.484, "r²SCAN+rVV10": 0.527, "RPBE": 0.379}, {"member": "Zr", "note": "Its own record lists a doubt.", "PBEsol": 1.411, "RPBE": 1.361}, {"member": "Ru", "note": "Its own record lists a doubt, and the adatom is only metastable on the surface.", "PBEsol": 1.312, "r²SCAN+rVV10": 1.328, "RPBE": 1.361}, {"member": "Rh", "note": "Its own record lists a doubt.", "PBEsol": 1.328, "r²SCAN+rVV10": 1.273, "RPBE": 1.188}, {"member": "Pd", "note": "Its own record lists a doubt.", "PBEsol": 1.139, "r²SCAN+rVV10": 1.11, "RPBE": 0.975}, {"member": "Ag", "note": "Its own record lists a doubt.", "PBEsol": 0.674, "r²SCAN+rVV10": 0.645, "RPBE": 0.533}, {"member": "In", "note": "Its own record lists a doubt.", "PBEsol": 0.662, "r²SCAN+rVV10": 0.637, "RPBE": 0.558}, {"member": "Sn", "note": "Its own record lists a doubt.", "PBEsol": 0.768, "r²SCAN+rVV10": 0.79, "RPBE": 0.681}, {"member": "Sb", "note": "Its own record lists a doubt.", "PBEsol": 0.679, "r²SCAN+rVV10": 0.642, "RPBE": 0.548}, {"member": "Hf", "note": "Its own record lists a doubt.", "PBEsol": 1.513, "r²SCAN+rVV10": 1.429, "RPBE": 1.356}, {"member": "Ta", "note": "Its own record lists a doubt, and the adatom is only metastable on the surface.", "PBEsol": 1.349, "r²SCAN+rVV10": 1.61, "RPBE": 1.473}, {"member": "W", "note": "Its own record lists a doubt, and the adatom is only metastable on the surface.", "RPBE": 1.207}, {"member": "Ir", "note": "Its own record lists a doubt, and the adatom is only metastable on the surface.", "PBEsol": 1.597, "r²SCAN+rVV10": 1.552, "RPBE": 1.389}, {"member": "Pt", "note": "Its own record lists a doubt.", "r²SCAN+rVV10": 1.139, "RPBE": 0.962}, {"member": "Au", "note": "Its own record lists a doubt.", "PBEsol": 0.598, "r²SCAN+rVV10": 0.501, "RPBE": 0.412}, {"member": "Bi", "note": "Its own record lists a doubt.", "PBEsol": 0.663, "r²SCAN+rVV10": 0.63, "RPBE": 0.534}]}, {"quantity": "Ehrlich–Schwoebel barrier, by exchange, in eV", "methods_and_checks": ["Plane-wave PAW in the DFT code. Sites and paths were searched on a learned potential that was corrected to each member's first method, and were converged in every semilocal one, while any hybrid's values are single points. The steps lie only four to six rows apart, and wider terraces weren't tried. That, the slab's thinness and its k-mesh can each move a small value by a large part of itself. An Ehrlich–Schwoebel barrier is the descent's saddle less that of the terrace's hop. Against 5 measured barriers along steps, r²SCAN+rVV10's median error is 35% (0.27 eV), and against 10 measured Ehrlich–Schwoebel barriers it is 0.15 eV (120% of their mean size), with 0.68 eV the worst. PBEsol's are 39% and 136%, and RPBE's 30% and 98%. Always guessing the median measured value would err by 18% and 0.05 eV (44%), so both miss our marks. It was noticed afterwards that one measured descent probably counts from a trap at the step's brink. Counted so, r²SCAN+rVV10's median error falls to 0.10 eV (85%), which still misses. Real steps have kinks, at which descent can be easier."], "members": [{"member": "Mg", "note": "Its own record lists a doubt.", "PBEsol": 0.838, "r²SCAN+rVV10": 0.89, "RPBE": 0.838}, {"member": "Al", "note": "Its own record lists a doubt.", "PBEsol": -0.055, "r²SCAN+rVV10": -0.023, "RPBE": -0.015}, {"member": "Cr", "note": "Its own record lists a doubt.", "PBEsol": 0.482, "r²SCAN+rVV10": 0.75, "RPBE": 0.666}, {"member": "Mn", "note": "Its own record lists a doubt.", "PBEsol": 0.294, "RPBE": 0.567}, {"member": "Fe", "note": "Its own record lists a doubt, and the adatom is only metastable on the surface.", "PBEsol": -0.139, "r²SCAN+rVV10": 0.304, "RPBE": 0.109}, {"member": "Ni", "note": "Its own record lists a doubt.", "PBEsol": 0.291, "r²SCAN+rVV10": 0.286, "RPBE": 0.427}, {"member": "Cu", "note": "Its own record lists a doubt.", "PBEsol": 0.431, "r²SCAN+rVV10": 0.441, "RPBE": 0.614}, {"member": "Zn", "note": "Its own record lists a doubt.", "PBEsol": 0.432, "r²SCAN+rVV10": 0.465, "RPBE": 0.588}, {"member": "Zr", "note": "Its own record lists a doubt.", "PBEsol": 0.094, "RPBE": 0.11}, {"member": "Ru", "note": "Its own record lists a doubt, and the adatom is only metastable on the surface.", "PBEsol": -0.136, "r²SCAN+rVV10": -0.092, "RPBE": -0.016}, {"member": "Rh", "note": "Its own record lists a doubt.", "PBEsol": 0.147, "r²SCAN+rVV10": 0.183, "RPBE": 0.325}, {"member": "Pd", "note": "Its own record lists a doubt.", "PBEsol": 0.435, "r²SCAN+rVV10": 0.462, "RPBE": 0.576}, {"member": "Ag", "note": "Its own record lists a doubt.", "PBEsol": 0.648, "r²SCAN+rVV10": 0.724, "RPBE": 0.87}, {"member": "In", "note": "Its own record lists a doubt.", "PBEsol": 0.172, "r²SCAN+rVV10": 0.178, "RPBE": 0.32}, {"member": "Sn", "note": "Its own record lists a doubt.", "PBEsol": -0.034, "r²SCAN+rVV10": -0.046, "RPBE": -0.006}, {"member": "Sb", "note": "Its own record lists a doubt.", "PBEsol": 0.07, "r²SCAN+rVV10": 0.088, "RPBE": 0.117}, {"member": "Hf", "note": "Its own record lists a doubt.", "r²SCAN+rVV10": 0.258, "RPBE": 0.212}, {"member": "Ta", "note": "Its own record lists a doubt, and the adatom is only metastable on the surface.", "PBEsol": -0.086, "r²SCAN+rVV10": 0.076, "RPBE": 0.051}, {"member": "Ir", "note": "Its own record lists a doubt, and the adatom is only metastable on the surface.", "PBEsol": 0.06, "RPBE": 0.245}, {"member": "Pt", "note": "Its own record lists a doubt.", "PBEsol": 0.319, "r²SCAN+rVV10": 0.34, "RPBE": 0.47}, {"member": "Au", "note": "Its own record lists a doubt.", "PBEsol": 0.467, "r²SCAN+rVV10": 0.478, "RPBE": 0.648}, {"member": "Bi", "note": "Its own record lists a doubt.", "PBEsol": 0.154, "r²SCAN+rVV10": 0.17, "RPBE": 0.177}]}, {"quantity": "energy at the step's foot, from the terrace, in eV", "methods_and_checks": ["Plane-wave PAW in the DFT code. Sites and paths were searched on a learned potential that was corrected to each member's first method, and were converged in every semilocal one, while any hybrid's values are single points. The steps lie only four to six rows apart, and wider terraces weren't tried. That, the slab's thinness and its k-mesh can each move a small value by a large part of itself. It is negative where the step's foot binds the adatom more strongly than the terrace does. It wasn't checked against measurements."], "members": [{"member": "Mg", "note": "Its own record lists a doubt.", "PBEsol": -0.323, "r²SCAN+rVV10": -0.352, "RPBE": -0.275}, {"member": "Al", "note": "Its own record lists a doubt.", "PBEsol": -0.733, "r²SCAN+rVV10": -0.813, "RPBE": -0.665}, {"member": "Cr", "note": "Its own record lists a doubt.", "PBEsol": -0.674, "r²SCAN+rVV10": -0.481, "RPBE": -0.467}, {"member": "Mn", "note": "Its own record lists a doubt.", "PBEsol": -0.706, "r²SCAN+rVV10": -0.497, "RPBE": -0.451}, {"member": "Fe", "note": "Its own record lists a doubt, and the adatom is only metastable on the surface.", "r²SCAN+rVV10": -0.716, "RPBE": -0.694}, {"member": "Ni", "note": "Its own record lists a doubt.", "PBEsol": -0.508, "r²SCAN+rVV10": -0.622, "RPBE": -0.366}, {"member": "Cu", "note": "Its own record lists a doubt.", "PBEsol": -0.467, "r²SCAN+rVV10": -0.532, "RPBE": -0.332}, {"member": "Zn", "note": "Its own record lists a doubt.", "PBEsol": -0.433, "r²SCAN+rVV10": -0.502, "RPBE": -0.303}, {"member": "Zr", "note": "Its own record lists a doubt.", "r²SCAN+rVV10": -1.039, "RPBE": -0.969}, {"member": "Mo", "note": "Its own record lists a doubt, and the adatom is only metastable on the surface."}, {"member": "Ru", "note": "Its own record lists a doubt, and the adatom is only metastable on the surface.", "r²SCAN+rVV10": -1.007, "RPBE": -0.747}, {"member": "Rh", "note": "Its own record lists a doubt.", "PBEsol": -0.569, "r²SCAN+rVV10": -0.646, "RPBE": -0.391}, {"member": "Pd", "note": "Its own record lists a doubt.", "PBEsol": -0.348, "r²SCAN+rVV10": -0.417, "RPBE": -0.192}, {"member": "Ag", "note": "Its own record lists a doubt.", "PBEsol": -0.302, "r²SCAN+rVV10": -0.335, "RPBE": -0.158}, {"member": "In", "note": "Its own record lists a doubt.", "PBEsol": -0.567, "r²SCAN+rVV10": -0.657, "RPBE": -0.441}, {"member": "Sn", "note": "Its own record lists a doubt.", "PBEsol": -0.714, "r²SCAN+rVV10": -0.798, "RPBE": -0.572}, {"member": "Sb", "note": "Its own record lists a doubt.", "PBEsol": -0.782, "r²SCAN+rVV10": -0.822, "RPBE": -0.605}, {"member": "Hf", "note": "Its own record lists a doubt.", "r²SCAN+rVV10": -1.141}, {"member": "Ta", "note": "Its own record lists a doubt, and the adatom is only metastable on the surface.", "r²SCAN+rVV10": -1.253, "RPBE": -1.232}, {"member": "W", "note": "Its own record lists a doubt, and the adatom is only metastable on the surface.", "r²SCAN+rVV10": -1.488, "RPBE": -1.413}, {"member": "Ir", "note": "Its own record lists a doubt, and the adatom is only metastable on the surface.", "r²SCAN+rVV10": -0.828, "RPBE": -0.509}, {"member": "Pt", "note": "Its own record lists a doubt.", "PBEsol": -0.418, "r²SCAN+rVV10": -0.512, "RPBE": -0.221}, {"member": "Au", "note": "Its own record lists a doubt.", "PBEsol": -0.305, "r²SCAN+rVV10": -0.356, "RPBE": -0.129}, {"member": "Bi", "note": "Its own record lists a doubt.", "PBEsol": -0.607, "r²SCAN+rVV10": -0.627, "RPBE": -0.445}]}, {"quantity": "adsorption energy at the step's foot, in eV", "methods_and_checks": ["Plane-wave PAW in the DFT code. Sites and paths were searched on a learned potential that was corrected to each member's first method, and were converged in every semilocal one, while any hybrid's values are single points. The steps lie only four to six rows apart, and wider terraces weren't tried. That, the slab's thinness and its k-mesh can each move a small value by a large part of itself. An adsorption energy is from the clean slab and the free atom, and is negative where the atom binds. Against 26 measured adsorption energies of metal atoms, nearly all on metals, r²SCAN+rVV10's median error is 26% (0.53 eV; always guessing the measured median gives 15%), and it binds too strongly in 21. That misses our mark of 10%."], "members": [{"member": "Mg", "note": "Its own record lists a doubt.", "PBEsol": -2.321, "r²SCAN+rVV10": -2.484, "RPBE": -1.874}, {"member": "Al", "note": "Its own record lists a doubt.", "PBEsol": -4.499, "r²SCAN+rVV10": -4.623, "RPBE": -3.89}, {"member": "Ti", "note": "Its own record lists a doubt.", "PBEsol": -5.392, "r²SCAN+rVV10": -4.648, "RPBE": -4.47}, {"member": "Cr", "note": "Its own record lists a doubt.", "PBEsol": -3.767, "r²SCAN+rVV10": -3.445, "RPBE": -3.067}, {"member": "Mn", "note": "Its own record lists a doubt.", "PBEsol": -4.025, "r²SCAN+rVV10": -3.629, "RPBE": -3.139}, {"member": "Fe", "note": "Its own record lists a doubt, and the adatom is only metastable on the surface.", "PBEsol": -5.614, "r²SCAN+rVV10": -4.609, "RPBE": -4.228}, {"member": "Ni", "note": "Its own record lists a doubt.", "PBEsol": -6.088, "r²SCAN+rVV10": -5.421, "RPBE": -4.921}, {"member": "Cu", "note": "Its own record lists a doubt.", "PBEsol": -4.376, "r²SCAN+rVV10": -4.475, "RPBE": -3.543}, {"member": "Zn", "note": "Its own record lists a doubt.", "PBEsol": -2.249, "r²SCAN+rVV10": -2.459, "RPBE": -1.548}, {"member": "Zr", "note": "Its own record lists a doubt.", "PBEsol": -6.607, "r²SCAN+rVV10": -5.844, "RPBE": -5.472}, {"member": "Mo", "note": "Its own record lists a doubt, and the adatom is only metastable on the surface.", "PBEsol": -6.222, "r²SCAN+rVV10": -5.045, "RPBE": -4.883}, {"member": "Ru", "note": "Its own record lists a doubt, and the adatom is only metastable on the surface.", "PBEsol": -8.417, "r²SCAN+rVV10": -7.477, "RPBE": -6.894}, {"member": "Rh", "note": "Its own record lists a doubt.", "PBEsol": -8.104, "r²SCAN+rVV10": -7.346, "RPBE": -6.659}, {"member": "Pd", "note": "Its own record lists a doubt.", "PBEsol": -5.86, "r²SCAN+rVV10": -5.872, "RPBE": -4.715}, {"member": "Ag", "note": "Its own record lists a doubt.", "PBEsol": -3.626, "r²SCAN+rVV10": -3.678, "RPBE": -2.753}, {"member": "In", "note": "Its own record lists a doubt.", "PBEsol": -3.766, "r²SCAN+rVV10": -3.91, "RPBE": -2.98}, {"member": "Sn", "note": "Its own record lists a doubt.", "PBEsol": -5.098, "r²SCAN+rVV10": -5.203, "RPBE": -4.252}, {"member": "Sb", "note": "Its own record lists a doubt.", "PBEsol": -5.413, "r²SCAN+rVV10": -5.418, "RPBE": -4.522}, {"member": "Hf", "note": "Its own record lists a doubt.", "PBEsol": -6.596, "r²SCAN+rVV10": -6.203, "RPBE": -5.425}, {"member": "Ta", "note": "Its own record lists a doubt, and the adatom is only metastable on the surface.", "PBEsol": -7.72, "r²SCAN+rVV10": -7.035, "RPBE": -6.335}, {"member": "W", "note": "Its own record lists a doubt, and the adatom is only metastable on the surface.", "PBEsol": -7.644, "r²SCAN+rVV10": -6.704, "RPBE": -6.256}, {"member": "Ir", "note": "Its own record lists a doubt, and the adatom is only metastable on the surface.", "PBEsol": -9.854, "r²SCAN+rVV10": -9.247, "RPBE": -8.296}, {"member": "Pt", "note": "Its own record lists a doubt.", "PBEsol": -8.428, "r²SCAN+rVV10": -8.297, "RPBE": -7.111}, {"member": "Au", "note": "Its own record lists a doubt.", "PBEsol": -5.1, "r²SCAN+rVV10": -5.245, "RPBE": -4.046}, {"member": "Bi", "note": "Its own record lists a doubt.", "PBEsol": -4.882, "r²SCAN+rVV10": -4.78, "RPBE": -4.003}], "agreement": {"margin": 0.02, "all methods": {"on_each_member's_sign": {"agree": 25, "disagree": 0}, "on_each_pair's_order": {"agree": 276, "disagree": 21, "too_close_to_tell": 3}}, "r²SCAN+rVV10 against PBEsol": {"on_each_member's_sign": {"agree": 25, "disagree": 0}, "on_each_pair's_order": {"agree": 276, "disagree": 18, "too_close_to_tell": 6}, "mean_difference": 0.343, "mean_absolute_difference_as_percent_of_the_mean_size": 7.5, "mean_absolute_difference_in_changes_between_members_as_percent_of_their_mean_size": 23.0}, "RPBE against PBEsol": {"on_each_member's_sign": {"agree": 25, "disagree": 0}, "on_each_pair's_order": {"agree": 292, "disagree": 4, "too_close_to_tell": 4}, "mean_difference": 1.06, "mean_absolute_difference_as_percent_of_the_mean_size": 18.6, "mean_absolute_difference_in_changes_between_members_as_percent_of_their_mean_size": 15.9}}}]}